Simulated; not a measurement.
{"formula": "PSeBr", "space_group": "P2_1/c", "property": "relaxed structure and formation energy", "method": {"name": "r²SCAN+rVV10", "program": "dft", "known_error": "On crystals of molecules or chains in our tests, it missed measured formation enthalpies by 0.07 eV per atom and volumes by 3% on average. Its competing phases and elements may have used any of our builds. Put on one zero, their energies agreed within 0.13 meV per atom in nine of ten, but about one magnetic run in fifty ended in another state."}, "notes": ["The hull is built from a list of measured and predicted phases of these elements, in the same method. Most of those were relaxed by a learned potential and then loosely by DFT, which in a few left the potential's cell as it was.", "The gap in r²SCAN+rVV10 is typically 20 to 30% too narrow, by our tests."], "caution": "Some of these results are doubtful; see the notes after them.", "values": {"formation_energy_eV_per_atom": -0.197, "energy_above_hull_meV_per_atom": 17, "cohesive_energy_eV_per_atom": 2.77, "band_gap_eV": 1.92, "gap_is_direct": false, "least_direct_gap_eV": 2.07, "density_g_per_cm3": 3.81, "volume_Å3_per_atom": 27.57, "magnetic_order": "none", "dimensions_of_bonding": 1, "is_polar": false, "nearest_neighbours_Å": {"P–Se": 2.28, "P–Br": 2.3}, "neighbours": {"P": "2 Se at 2.28 and 2.30 Å and 1 Br at 2.30 Å", "Se": "2 P at 2.28 and 2.30 Å (100° apart)", "Br": "1 P at 2.30 Å"}, "lowest_mixture_of_other_formulas": [{"formula": "P2Se3", "space_group": "P2_1/c", "share_of_atoms": 0.556, "formation_energy_eV_per_atom": -0.069, "structure_is_by_analogy": true}, {"formula": "PBr3", "space_group": "Pnma", "share_of_atoms": 0.444, "formation_energy_eV_per_atom": -0.396, "structure_is_from": "the Materials Project"}], "energy_above_that_mixture_meV_per_atom": 17}, "structure": {"cell": {"a": 8.525, "b": 4.321, "c": 12.028, "beta": 131.69}, "sites": [["P", "4e", 0.2153, 0.3132, 0.3682], ["Se", "4e", 0.0883, 0.543, 0.6856], ["Br", "4e", 0.3436, 0.0349, 0.5769]], "relaxed_in": "r²SCAN+rVV10", "before_relaxation": {"source": "a calculated one, made by putting other elements into a structure from the Materials Project or the Crystallography Open Database and relaxing it with the learned potential PET-OMat", "space_group": "P2_1/c", "cell": {"a": 9.7, "b": 4.799, "c": 13.873, "beta": 133.55}, "sites": [["P", "4e", 0.1892, 0.2295, 0.3519], ["Se", "4e", 0.0782, 0.6144, 0.6973], ["Br", "4e", 0.3146, 0.0044, 0.5422]]}}, "notes_on_the_results": {"notes": ["DFT reaches this structure both by itself and after a learned potential has taken the relaxation's first steps. No distortion of lower symmetry was looked for, except any that an order of spins or orbitals brings, so the crystal may be unstable against one.", "The crystal's relaxation moved far from the starting structure.", "Through its 2 Se and 1 Br, P shares corners with 2 P (P–Se–P 100°).", "The strongest bonds, judged by their lengths, form chains, and the shortest contact between those is Se–Br at 3.64 Å.", "The formation energy is relative to black P (measured enthalpies usually start from red P or else from white P, which lies higher), trigonal Se and solid Br₂.", "Another structure of this formula, one built by analogy with a form of SbSeBr, in space group Pnma, lies 64 meV per atom above the crystal.", "No moments survive from a start with parallel spins.", "The band gap is indirect, from Γ to the zone-boundary point k = (0.5, 0, 0). The least direct gap lies at the zone-boundary point k = (0.5, 0, 0). Here k is in the reciprocal axes of the conventional cell."]}, "run_times": {"relaxation_and_ground_state": ["r²SCAN+rVV10 single point, 2 runs (12 atoms, spin-polarised): 32 s (32 k-points) and 34 s (24 k-points) on 4 vCPUs (Intel Xeon).", "r²SCAN+rVV10 relaxation, 3 runs (12 atoms): from 25 s (12 k-points, 7 steps) to 32 s (108 k-points, 2 steps) on 4 vCPUs (Intel Xeon), summing to 87 s.", "r²SCAN+rVV10 relaxation (12 atoms, 24 k-points, 6 steps): 10 s on 16 vCPUs (AMD EPYC).", "r²SCAN+rVV10 single point with band energies, 2 runs (12 atoms, 36 k-points): 26 s (bands at 86 k-points) and 27 s (bands at 21 k-points) on 4 vCPUs.", "Together these used 16 vCPU-minutes."]}}